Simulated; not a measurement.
{"formula": "MoTeS", "space_group": "R3m", "property": "effective masses", "method": {"name": "r²SCAN+rVV10 without spin–orbit coupling or phonons, as the bare bands' conductivity masses, averaged over each edge's carriers at 300 K", "program": "The DFT code and BoltzTraP2 26.3.1", "known_error": "In our tests against HSE06 with spin–orbit coupling, r²SCAN's mean masses were 8% off for the electrons of 12 semiconductors and 13% off for the holes of nine, which were mostly too light."}, "notes": ["A carrier's mass is the harmonic mean over directions.", "The distance to the next band is the least at one k-point, among the states within 0.1 eV of the edge.", "Spin–orbit coupling on its heavy atoms can change the masses markedly.", "Coordinates of k are in the reciprocal axes of the conventional cell.", "The remaining notes are on the crystal's structure and ground state.", "Without spin–orbit coupling, a narrow gap in r²SCAN+rVV10 of a compound of Sb, Te, Hg or Tl can be too wide as well as too narrow."], "values": {"electron_mass_mₑ": 0.63, "electron_masses_by_direction_mₑ": {"in the ab plane": 0.67, "along c": 0.56}, "electron_density_of_states_mass_mₑ": 2.1, "effective_density_of_conduction_states_at_300_K_per_cm3": 7.4e+19, "conduction_bottom_at": "near k = (0.2, 0.2, 0)", "distance_to_the_next_conduction_band_eV": 0.83, "hole_mass_mₑ": 0.98, "hole_masses_by_direction_mₑ": {"in the ab plane": 0.81, "along c": 1.6}, "hole_density_of_states_mass_mₑ": 1.0, "effective_density_of_valence_states_at_300_K_per_cm3": 2.5e+19, "valence_top_at": "zone-boundary point k = (0, 0, 1.5)", "distance_to_the_next_valence_band_eV": 1.42}, "structure": {"cell": {"a": 3.356, "c": 19.789}, "sites": [["Mo", "3a", 0, 0, 0], ["Te", "3a", 0, 0, 0.2377], ["S", "3a", 0, 0, 0.4073]], "relaxed_in": "r²SCAN+rVV10", "starting_structure": "a calculated one from the Open Quantum Materials Database"}, "ground_state": {"method": "r²SCAN+rVV10", "program": "dft", "energy_above_hull_meV_per_atom": 59, "magnetic_order": "none"}, "run_times": {"this_property": ["r²SCAN+rVV10 single point with band energies, 5 runs (3 atoms, 432 k-points): from 10 s (bands at 98 k-points) to 13 s (bands at 320 k-points) on 4 vCPUs (AMD EPYC), summing to 57 s.", "BoltzTraP2, band interpolation and Boltzmann transport (3 atoms, 2 bands, 604 irreducible k-points): 12 s on 4 vCPUs (AMD EPYC).", "Together these used 4.6 vCPU-minutes."]}}